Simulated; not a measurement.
{"step": "SiCl4* → SiCl3* + Cl*", "covered_by": "Cl*, 14 in the cell, or 10.3 a nm²", "face": "C54-TiSi₂(111)", "about": "Part of a network of reactions for the thermal atomic layer deposition of TiSi2 on itself. The slab was cut from the crystal at rev-vdW-DF2's lattice (a = 4.805, b = 8.267, c = 8.541 Å), and is 6.9 Å thick, with its lowest 42% of atoms held and Si outermost. In rev-vdW-DF2 it had the lowest surface energy of 26 endings of 9 low-index faces that aren't polar, each in its smallest cell, at chemical potentials midway between those of the film's equilibria with its two neighbouring solids. In rev-vdW-DF2's tests of this slab with Cl, CO and an adatom, a finer k-mesh than the energies' moved an energy of adsorption by up to 0.01 eV (1.1%), a wider cell (where the site was the same) by 0.006 eV (0.5%), and more held layers by 0.04 eV (3.5%), where the percentages are of those energies' mean size. The film is taken to be this form of the crystal, though it may grow in another, or be amorphous.", "method": "Plane-wave PAW DFT in our DFT code. rev-vdW-DF2 made the structures and vibrations, from starts that learned potentials proposed, and r²SCAN+rVV10, optB88-vdW and RPBE are single points on those structures. optB88-vdW is close kin to rev-vdW-DF2, so their agreement shows little. RPBE has no dispersion, so it binds large fragments too weakly, to the slab and to each other. A star marks what is adsorbed. Energies are electronic, with no zero-point energy unless they say so. PET-MAD ran with D3 dispersion. The slab is Ti24Si48, with its lowest 30 atoms held, in a cell of 1.36 nm² by 27.5 Å, with a dipole correction. Its k-mesh is 2×2 shifted for structures and 3×3 for energies, which are extrapolated from a Gaussian smearing of 0.2 eV. Each energy had a search for lower electronic states. rev-vdW-DF2's also tested for a magnet, and the other methods have spin only where it found one. In a bond or a structure the slab's atoms are marked (s) and the layer's (l), and z is from the slab's highest atom under the layer alone. Atoms count as bonded within 1.22 times the sum of their covalent radii plus 0.1 Å, and hollows of different stacking aren't told apart. Wavenumbers are with the slab held still, so by the reduced mass the stretch of a bond to one of its atoms is too low, by up to about half where that atom is much the lighter. The layer is held still too, so the stretch of a heavy atom's bond to one of its light atoms can be several times too low. The layer's copies are spectators, and whatever the equation names is added to them. Every structure has that same count, which stay whole on the slab but are arranged anew, and its energy is taken against the layer alone, as its own search arranged it, which needn't be the lowest way. What is added can squeeze the spectators into the rest of a small cell, which can cost more than on a wide face at this coverage. Only a metal atom that is added, bare or in a complex, may bond to spectators, and not if one of its ligands is their like. Any other bond to one counts as another species, and so as another step. Whether such a layer would form, or last at a process's temperature, isn't tested here. Each reactant and product is at its lowest found, in a cell of its own with the whole layer. But SiCl4* was sought by landing the free molecule, so a lower form may lie behind a barrier. A path may pass through such a form, and the values still count from the given one.", "the_layer_alone_in_rev-vdW-DF2": {"copies_by_their_bonds": {"Cl to 1 Si and 1 Ti": 6, "Cl to 1 Si": 6, "Cl to 1 Si and 2 Ti": 2}, "it_rebuilds_the_face": "It moves atoms of the slab by up to about 1.6 Å."}, "search": "The learned potential PET-MAD began 36 scans and 80 guesses with the bonds half made, tried tops in 144 further arrangements of the spectators, and refined the lowest. DFT tried 2 of its lowest paths, and a lower one may exist. Moves between sites, of the spectators too, are taken to be faster than the step.", "known_errors": ["Against 15 barriers of small molecules on Ru, Rh, Ir and NiAl, derived from measurements (three are those of functionals that match molecular beams, one of them RPBE), the mean absolute error was 0.41 eV (46% of the mean size) in rev-vdW-DF2, 0.50 (55%) in r²SCAN+rVV10, 0.35 (39%) in optB88-vdW and 0.16 (18%) in RPBE. On average rev-vdW-DF2 put the 7 from the gas 0.56 eV (77%) too low, the 5 splittings on the surface 0.29 eV (31%) too low and the 3 recombinations 0.28 eV (22%) too high. In rev-vdW-DF2, 29 differences between them of over 0.2 eV (0.87 on average) were 58% off, and 86% had the right sign. So rev-vdW-DF2 missed our pass mark (0.2 eV and 25%, with differences under 50% off and 85% right in sign). RPBE met it. Trends between faces are barely tested. No measured case had a halogen, a precursor or a large ligand, or was on Mo or a silicide.", "That check is of clean faces. Among spectators only two values were checked, water's binding among O on Ru and CO's barrier to burning among O on Rh (with 0.44 of a layer, against the measured 0.5), and the mean absolute error was 0.18 eV (20% of the mean size) in rev-vdW-DF2, 0.33 (37%) in r²SCAN+rVV10, 0.18 (21%) in optB88-vdW and 0.27 (30%) in RPBE. These are too few for a pass.", "A lower arrangement may exist. A fragment that is no step's reactant has seldom had such a start.", "Of 161 random states and tops on covered faces, a search twice as long from another seed found one lower by over 0.1 eV for 29 (18%), by 1.12 eV at most, and only a higher one for 25. It found one for 1 of the 2 that had none.", "In 14 random cases with no spin in the narrower cells, VASP's r²SCAN+rVV10 gave the saddles' heights over their two ends within 0.008 eV of this program's on average (1.0% of their mean size), and 0.04 eV at worst."], "outcome": "The top is a saddle that was converged on DFT's forces, with a negative curvature along its mode. DFT relaxations from its two sides gave the structures before and after it. Those could stop at 0.05 eV/Å, so either may be a shelf and no true minimum.", "top_above_the_free_molecule_eV": {"covered": {"r²SCAN+rVV10": 1.29, "optB88-vdW": 1.03, "RPBE": 2.26, "signs": "agree"}, "clean": {"rev-vdW-DF2": 0.22, "r²SCAN+rVV10": 0.36, "optB88-vdW": 0.17, "RPBE": 1.13}}, "in_rev-vdW-DF2": {"apart": {"Cl*": "Cl to 1 Si and 1 Ti"}, "along_the_path": {"before": {"eV_against_the_top_on_the_structures_mesh": -1.01, "parting_Si2–Cl3_Å": 2.05, "bonded": "it lies clear of the slab"}, "top": {"eV_against_the_top_on_the_structures_mesh": 0.0, "parting_Si2–Cl3_Å": 2.85, "bonded": "Cl to 1 Si"}, "after": {"eV_against_the_top_on_the_structures_mesh": -0.12, "parting_Si2–Cl3_Å": 3.71, "bonded": "Cl to 1 Si"}}, "at_the_top": {"bonds_to_the_slab_Å": {"Cl3–Si(s)": [2.16]}, "own_bonds_Å": {"Cl1–Si2": 2.06, "Si2–Cl4": 2.06, "Si2–Cl5": 2.06}, "bader_charge_e": -0.55, "bader_charges_e": {"Cl1": -0.69, "Si2": 2.21, "Cl3": -0.68, "Cl4": -0.69, "Cl5": -0.69}, "work_function_eV": {"the_layer_alone": 5.46, "with_it": 5.43}, "moment_of_the_cell_μB": 0.75, "to_the_nearest_spectators_Å": ["Cl3–Cl(l) 3.26", "Cl3–Cl(l) 3.29", "Cl3–Cl(l) 3.37"]}}, "notes": ["In rev-vdW-DF2 the reactant's state has a rearranged layer and slab, which by themselves lie 0.55 eV below those against which the top is taken. The path wasn't joined to it, so no energy or rate is taken from that state."], "doubts": ["Some of these results are doubtful; see the notes after them."], "notes_on_the_results": {"doubts": ["Cl*, with the layer, moves an atom of the slab by about 2.07 Å, so it doesn't simply lie on the face as that was cut.", "The top, with the layer, moves an atom of the slab by about 2.08 Å, so it doesn't simply lie on the face as that was cut.", "Past the top one product has yet to bond to the surface. DFT didn't follow the rest of the way, so the barrier may be too low."]}, "run_times": ["a search for a fragment's layers with the learned potential PET-MAD (96 atoms): 2,036 s on 16 vCPUs (AMD EPYC).", "anneals by molecular dynamics, and relaxations with a learned potential, and not DFT (86 atoms): 77 s on one shared H100.", "relaxations with a learned potential, and not DFT (86 atoms): 2 s on one shared H100.", "rev-vdW-DF2 relaxation of a slab in our DFT code, 5 runs (86 atoms): 74 to 149 s each on 16 vCPUs (AMD EPYC).", "rev-vdW-DF2 single point on a slab in our DFT code, with a search for lower electronic states, 5 runs (86 to 91 atoms): 29 to 706 s each on 16 vCPUs (AMD EPYC, Intel Xeon).", "a search for a fragment's poses with the learned potential PET-MAD (77 atoms): 697 s on 16 vCPUs (AMD EPYC).", "a search for a step's saddles with the learned potential PET-MAD, 2 runs (77 to 91 atoms): 1,128 to 2,635 s each on 16 vCPUs (AMD EPYC).", "a search for a fragment's poses among spectators with the learned potential PET-MAD (91 atoms): 1,556 s on 16 vCPUs (Intel Xeon).", "rev-vdW-DF2 search for a saddle and its ends in our DFT code, with the learned potential PET-MAD choosing the steps, 3 runs (91 atoms): 2,020 to 7,042 s each on 16 vCPUs (Intel Xeon).", "r²SCAN+rVV10 single point on a slab in our DFT code, with a search for lower electronic states, 3 runs (86 to 91 atoms): 132 to 1,051 s each on 16 vCPUs (AMD EPYC, Intel Xeon).", "optB88-vdW single point on a slab in our DFT code, with a search for lower electronic states, 3 runs (86 to 91 atoms): 48 to 854 s each on 16 vCPUs (AMD EPYC, Intel Xeon).", "RPBE single point on a slab in our DFT code, with a search for lower electronic states, 3 runs (86 to 91 atoms): 45 to 458 s each on 16 vCPUs (Intel Xeon).", "rev-vdW-DF2 relaxation of a held top in our DFT code, with the learned potential PET-MAD choosing the steps (91 atoms): 97 s on 16 vCPUs (AMD EPYC).", "rev-vdW-DF2 force constants of an adsorbate by finite differences in our DFT code, 2 runs (91 atoms): 655 to 1,575 s each on 16 vCPUs (Intel Xeon)."]}